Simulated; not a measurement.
{"property": "core-level binding energies and their shifts (XPS)", "surface": "bare InAs(110)", "species": "What this step leaves on the surface.", "step": "Dissociative adsorption, on bare InAs(110): N₂H₄ dissociates at a bond to H", "equation": "N₂H₄ → NHNH₂* + H*", "notation": "A star marks what is bound to the surface.", "molecules": ["N₂H₄, hydrazine"], "structure_from": "r²SCAN+rVV10 in our DFT code relaxed it, after a search with a learned potential. In that functional the step's energy is -0.37 eV, where a negative one is downhill. That doesn't show that the step occurs, and the product may have lower forms.", "series": ["Core levels after a step on several surfaces: N₂H₄ dissociates at a bond to H, changing the surface", "Core levels after a step on bare InAs(110): HY dissociates at a bond to H, changing the molecule HY"], "slab": "The slab was cut from the bulk crystal, with 5 atomic layers and a bare, relaxed back. The lowest 2 are held. Here its cell has 30 In, 30 As, 2 N and 4 H in all, on 1.57 nm², which makes 0.64 of the added species per nm².", "definition": "A binding energy is the energy that takes one electron out of that atom's core shell, with the other electrons relaxed and the nuclei held, as in the main line of an X-ray photoelectron spectrum (XPS). It counts from the clean face's vacuum level, with the substrate's own lines held where they are on the clean face, as spectra are aligned in practice. A measured spectrum counts from the sample's Fermi level, and so lies several eV lower, so it's the distances between the lines here, the substrate's included, that compare with one. A shift is this line less the other, so that a positive one is a higher binding energy. Its initial-state part is the change in the depth of the shell's Kohn–Sham level without a hole, and its final-state part is the rest, which is negative where the hole is better screened. Satellites, multiplets and vibrations are left out.", "method": "Plane-wave PAW DFT in VASP 6.6.1, in r²SCAN, HSE06 and PBEsol, all on that one structure, with a cutoff of 450 eV, real-space projectors, Gaussian smearing of 0.05 eV, a shifted 2×2 mesh, and the Coulomb kernel cut off across the vacuum. The PAW files are In_d, As_GW, N_GW and H. Each energy is the difference of two self-consistent total energies, with and without the hole (ΔSCF). The hole is spherical and has no spin, and the rest of the core is frozen. The runs have no spin. The electron leaves the slab. Our own classical correction turns the thin slab, with a hole in every cell, into a thick solid with one hole. It treats the hole as a charge in a layered dielectric (after Komsa and Pasquarello, Phys. Rev. Lett. 110, 095505, 2013), whose permittivity is the slab's own answer to a field in r²SCAN. With a hole the bands' fillings are held, with few or no empty bands, so VASP's warnings of too few bands and of their order are expected. The energy is minimised until a step gains under 3 meV, or for at most 16 steps (twice, if those still gain over 30), in PBEsol from the ground state's orbitals, and then in each other functional from the last one's. That aims at the state which grows out of the ground state, though where the hole pulls an empty level down, electrons can drift into it. HSE06 took one point of that mesh, plus r²SCAN's change from there to the whole mesh. Charges are Bader's, from critic2, and count the hole's own. They're only a rough guide to a shift, since a hole makes its atom's basin swell, and the border between two atoms of one element moves easily. So a species' gain of Bader electrons overstates what the hole draws from the slab, most of all where its atom is bonded to the surface. A bond here is a distance within about 0.4 Å of the sum of two covalent radii.", "scale": "The calculation gives only differences, so each functional is made to match one measured line of each element, which no shift depends on: N 1s at 405.52 eV in NH3 gas (as given by Jana and Herbert, 2023); In 3d5/2 at 443.9 eV from the Fermi level in indium (as given by the X-Ray Data Booklet), with HSE06 made to match r²SCAN on InMe3 gas instead; As 3d5/2 at 41.7 eV from the Fermi level in arsenic (as given by the X-Ray Data Booklet), with HSE06 made to match r²SCAN on AsH3 gas instead. ", "known_errors": "Our lab check was on bare and ended faces of Si, Ge, diamond and SiC, small organic molecules on Si and Ge, and bare III–V faces. r²SCAN missed 31 measured shifts between two lines of one element in one sample by 0.12 eV on average, or 25% of their mean size (HSE06 by 0.12 eV and PBEsol by 0.14 eV), and by 0.6 at most, and had the right sign in 24 of the 25 of 0.2 eV or more. It missed 6 distances between lines of unlike elements by 0.17 eV on average, or 0.06% (HSE06 by 0.16 eV and PBEsol by 0.24 eV), and by 0.3 at most. In a change of those from one species or surface to another it missed by 0.23 eV, or 25% of the changes' mean size. That met our own marks. It had no case like this one, with such a species on this sort of substrate, so these values' errors may be larger. The scale of In and As is set in a metallic crystal, and carries over to other materials less well. On such scales r²SCAN's binding energies of gases were off from measurements by -0.1 to +0.1 eV for Sn, -1.2 to -0.3 eV for Ti, -1.1 to -0.3 eV for Cr, +0.3 to +0.4 eV for Fe and +0.2 to +0.9 eV for Co (at most 0.3%), and no other element was tested. A distance between such a line and another element's has that error too, and shifts between like compounds should be surer. On the molecules by which we chose the PAW files, r²SCAN's shifts differed on average from those of all-electron PySCF, whose whole core relaxes, by 0.04 eV for N (1%; 8 molecules; 0.02 eV in the final-state part alone), 0.04 eV for In (2%; 3 molecules; 0.08 eV in the final-state part alone) and 0.07 eV for As (3%; 3 molecules; 0.03 eV in the final-state part alone). In tests on a few insulators and semiconductors, a line moved by 0.03 eV on average and 0.16 at most with the holes twice as far apart, at the same coverage (21 holes, in PBEsol); by 0.03 eV on average and 0.10 at most with a thicker slab (9 holes, in PBEsol); by 0.01 eV on average and 0.08 at most with a finer k-mesh (15 holes, in PBEsol); by 0.03 eV on average and 0.13 at most with a cutoff of 600 eV and exact projectors (9 holes, in r²SCAN). Between our thin slabs of one compound, the distance of the substrate's own lines from each other varies by up to about 0.4 eV (0.7 in SrTiO₃). No shift of a surface species from a free molecule was checked against measurements, and such a one also has the error of the face's vacuum level. The lines are for this coverage, and include the field of the species in the other cells. In three PBEsol tests outside metals, a quarter of the coverage moved a line by 0.14 to 0.37 eV, or 14 to 27% of the species' change to the vacuum level. A line also depends on its structure: bonds 0.02 Å shorter moved one molecule's Hf 4f by 0.22 eV.", "substrate": {"about": "Its own lines are of a hole on one atom near the clean slab's middle, which is only 5 Å under its outermost atoms, moved by their initial-state shifts to the mean of that element's atoms there.", "binding_energy_eV": {"In 3d5/2": {"r²SCAN": 449.02, "HSE06": 448.98, "PBEsol": 448.92}, "As 3d5/2": {"r²SCAN": 45.34, "HSE06": 45.39, "PBEsol": 45.45}}, "electronic_permittivity_in_the_slab's_middle_in_r²SCAN": 11.5, "change_of_the_vacuum_level_from_the_clean_face's_in_r²SCAN_eV": -0.24}, "lines": [{"line": "N 1s", "atom": "N1", "which_is": "N in H3N2, bonded to 2 H and N, and to In of the surface", "atoms_like_it_with_itself": 1, "bond_lengths_ang": {"H": [1.02, 1.02], "N": [1.45], "surface In": [2.4]}, "height_over_the_clean_face's_outermost_heavy_atom_ang": 1.1, "binding_energy_eV": {"r²SCAN": 404.78, "HSE06": 404.74, "PBEsol": 404.79}, "shifts": [{"from": "free N2H4's N bonded to 2 H and N", "eV": {"r²SCAN": -1.18, "HSE06": -1.25, "PBEsol": -1.21}, "initial-state_part_in_r²SCAN_eV": 1.95, "final-state_part_in_r²SCAN_eV": -3.13}], "in_r²SCAN": {"bader_charge_without_and_with_the_hole_e": [-0.87, -1.0], "species'_gain_of_bader_electrons_with_the_hole": 0.4, "correction_for_the_hole's_images_already_included_eV": 2.01}}, {"line": "N 1s", "atom": "N2", "which_is": "N in H3N2, bonded to H and N, and to In of the surface", "atoms_like_it_with_itself": 1, "bond_lengths_ang": {"H": [1.02], "N": [1.45], "surface In": [2.15]}, "height_over_the_clean_face's_outermost_heavy_atom_ang": 1.2, "binding_energy_eV": {"r²SCAN": 402.51, "HSE06": 402.49, "PBEsol": 402.62}, "shifts": [{"from": "free N2H4's N bonded to 2 H and N", "eV": {"r²SCAN": -3.45, "HSE06": -3.5, "PBEsol": -3.38}, "initial-state_part_in_r²SCAN_eV": 0.05, "final-state_part_in_r²SCAN_eV": -3.5}], "in_r²SCAN": {"bader_charge_without_and_with_the_hole_e": [-0.89, -0.87], "species'_gain_of_bader_electrons_with_the_hole": 0.44, "correction_for_the_hole's_images_already_included_eV": 2.01}}, {"line": "In 3d5/2", "atom": "In3", "which_is": "surface In bonded to 3 As, and to N of the species", "atoms_like_it_with_itself": 2, "bond_lengths_ang": {"As": [2.58, 2.66, 2.83], "species N": [2.15]}, "height_over_the_clean_face's_outermost_heavy_atom_ang": -0.3, "binding_energy_eV": {"r²SCAN": 448.97, "HSE06": 448.94, "PBEsol": 448.88}, "shifts": [{"from": "the substrate's own line", "eV": {"r²SCAN": -0.05, "HSE06": -0.03, "PBEsol": -0.04}, "initial-state_part_in_r²SCAN_eV": -0.3, "final-state_part_in_r²SCAN_eV": 0.25}], "in_r²SCAN": {"bader_charge_without_and_with_the_hole_e": [1.0, 1.13], "range_of_the_like_atoms'_initial-state_shifts_from_this_one_eV": [0.0, 0.15], "correction_for_the_hole's_images_already_included_eV": 1.85}}, {"line": "As 3d5/2", "atom": "As4", "which_is": "surface As bonded to H and 3 In", "atoms_like_it_with_itself": 1, "bond_lengths_ang": {"H": [1.52], "In": [2.66, 2.7, 2.83]}, "height_over_the_clean_face's_outermost_heavy_atom_ang": -0.3, "binding_energy_eV": {"r²SCAN": 46.0, "HSE06": 46.03, "PBEsol": 46.01}, "shifts": [{"from": "the substrate's own line", "eV": {"r²SCAN": 0.66, "HSE06": 0.64, "PBEsol": 0.56}, "initial-state_part_in_r²SCAN_eV": 0.33, "final-state_part_in_r²SCAN_eV": 0.33}], "in_r²SCAN": {"bader_charge_without_and_with_the_hole_e": [-0.34, -0.39], "correction_for_the_hole's_images_already_included_eV": 1.85}}], "agreement_of_the_functionals": {"shifts_whose_sign_they_agree_on": 3, "shifts_whose_sign_they_disagree_on": 0, "other_shifts_within_0.1_eV_of_zero_in_one_or_more": 1, "their_mean_span": "0.08 eV, or 6% of the shifts' mean size"}, "clean_face's_top_atoms'_binding_energies_in_r²SCAN_eV": ["As bonded to 3 In, 0.0 Å deep: 45.21", "In bonded to 3 As, 0.7 Å deep: 449.32"], "structure": {"about": "In Å, with z along the outward normal. The atoms with lines are numbered, and the rest of the species and the slab's nearest atoms follow.", "cell_ang": [[12.903, 0.0, 0.0], [0.0, 12.165, 0.0], [0.0, 0.0, 22.0]], "atoms": ["N1 0.00 0.00 0.00", "N2 1.45 0.03 0.04", "In3 2.40 1.25 -1.45", "As4 5.00 2.39 -1.45", "H 1.75 -0.94 0.02", "H -0.34 0.14 0.95", "H -0.30 -0.94 -0.28", "H 5.16 3.39 -0.33", "In -1.10 1.49 -1.52", "As 0.79 3.25 -1.15", "As 2.97 -0.34 -3.50", "In 7.48 1.48 -1.76", "In 5.11 4.14 -3.50", "As 0.83 -3.27 -1.18", "As -1.25 -0.32 -3.47", "In 0.86 -1.92 -3.50"]}, "run_times": ["the ground state of a slab in VASP, in PBEsol and then r²SCAN, with its answer to a field (66 atoms): 670 s on 16 vCPUs (Intel Xeon).", "the ground state of a slab in VASP, in PBEsol and then r²SCAN and then HSE06 (66 atoms): 1,781 s on 16 vCPUs (AMD EPYC).", "a core hole of a slab in VASP, in PBEsol and then r²SCAN, 4 runs (66 atoms): 421 to 552 s each on 16 vCPUs (AMD EPYC).", "a core hole of a slab in VASP, in PBEsol and then r²SCAN and then HSE06, 4 runs (66 atoms): 952 to 1,087 s each on 16 vCPUs (AMD EPYC, Intel Xeon)."]}